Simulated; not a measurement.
{"formula": "CaP2O6", "space_group": "Cc", "property": "point defect", "of": {"defect": "C on O's site", "site": ["O", "4a", 0.1126, 0.1048, 0.5414]}, "method": {"name": "DD-RSH-CAM supercell at one k-point, with the atoms held where r²SCAN left them after a search in PBEsol, and corrected for its size", "program": "VASP 6.6.1, with our DFT code for the band gap and the permittivities, and pydefect 0.10.1 for the correction", "known_error": "Four deep acceptors' levels were 0.4 to 1.2 eV deeper than measured."}, "notes": ["Charges from +2 to −2 were calculated, in a supercell of 144 atoms whose images lie 13.5 Å apart. There, at one mean-value k-point, away from Γ, VASP relaxed 17 defect structures with PBEsol, and then, with r²SCAN, the best at each charge that the defect held. A relaxation stops, often at its first step in the second functional, once it is predicted to gain under 4 meV more in the first or 8 meV in the second, and that gain is counted. One that runs out of steps may have up to 50 meV left. The size correction (after Kumagai and Oba) uses a static permittivity of 5.8 to 13.6 by axis. Of three sites it is on the one that is lowest at a charge of −2, by 2.42 and 2.71 eV in PBEsol. Its other charges were started only there, and on another site its levels may differ. Of the 24 sites that O has, only three were calculated.", "Only the nearest neighbours are listed, so longer bonds may be left out.", "In our tests on nine oxides of Zn, Cd or main-group metals, DD-RSH-CAM's gap was always wider than the measured one, by 0.7 eV on average. So this gap may be too wide, and levels may lie nearer one edge or both than is given.", "The remaining notes are on the crystal's structure and ground state.", "A real form can lie above another if it is made at high pressure or temperature. DFT can also misrank two forms, as r²SCAN puts rutile above anatase, and hcp Co above bcc.", "The gap in r²SCAN is typically 20 to 30% too narrow, by our tests."], "caution": "Some of these results are doubtful; see the notes after them.", "values": {"host_band_gap_eV": 10.5, "stable_charges": [2, 1, 0, -1, -2], "transition_levels": [{"charges": "+2/+1", "above_valence_band_eV": 3.03, "below_conduction_band_eV": 7.47}, {"charges": "+1/0", "above_valence_band_eV": 5.55, "below_conduction_band_eV": 4.95}, {"charges": "0/-1", "above_valence_band_eV": 6.09, "below_conduction_band_eV": 4.41}, {"charges": "-1/-2", "above_valence_band_eV": 7.24, "below_conduction_band_eV": 3.26}]}, "structure": {"cell": {"a": 13.694, "b": 20.015, "c": 6.757, "beta": 94.62}, "sites": [["Ca", "4a", 0, 0.0526, 0], ["Ca", "4a", -0.0005, 0.432, 0.508], ["Ca", "4a", 0.2429, 0.3096, 0.5157], ["Ca", "4a", 0.2569, 0.1919, 0.9923], ["P", "4a", 0.0733, 0.2939, 0.1738], ["P", "4a", 0.0854, 0.1681, 0.6642], ["P", "4a", 0.1696, 0.0703, 0.3736], ["P", "4a", 0.1854, 0.4452, 0.8353], ["P", "4a", 0.3173, 0.445, 0.1964], ["P", "4a", 0.3497, 0.0674, 0.6288], ["P", "4a", 0.4196, 0.1774, 0.3646], ["P", "4a", 0.4368, 0.3131, 0.8367], ["O", "4a", 0.0163, 0.2299, 0.2362], ["O", "4a", 0.0295, 0.3059, 0.951], ["O", "4a", 0.0558, 0.3516, 0.3047], ["O", "4a", 0.0768, 0.146, 0.873], ["O", "4a", 0.1029, 0.0159, 0.2922], ["O", "4a", 0.109, 0.4895, 0.9065], ["O", "4a", 0.1126, 0.1048, 0.5414], ["O", "4a", 0.1565, 0.2236, 0.6451], ["O", "4a", 0.1522, 0.3902, 0.6963], ["O", "4a", 0.1785, 0.2745, 0.1696], ["O", "4a", 0.2069, 0.1196, 0.2351], ["O", "4a", 0.2505, 0.4124, 0.0183], ["O", "4a", 0.2586, 0.0347, 0.502], ["O", "4a", 0.2658, 0.4856, 0.7288], ["O", "4a", 0.3183, 0.1124, 0.7867], ["O", "4a", 0.3172, 0.4007, 0.3732], ["O", "4a", 0.3396, 0.2787, 0.8297], ["O", "4a", 0.3515, 0.2301, 0.4209], ["O", "4a", 0.4037, 0.1073, 0.4674], ["O", "4a", 0.4174, 0.0121, 0.6981], ["O", "4a", 0.4175, 0.4629, 0.1406], ["O", "4a", 0.4217, 0.1623, 0.1483], ["O", "4a", 0.4393, 0.3802, 0.745], ["O", "4a", 0.4789, 0.3134, 0.0656]], "relaxed_in": "r²SCAN", "starting_structure": "a measured one from the Crystallography Open Database"}, "ground_state": {"method": "r²SCAN", "program": "our DFT code", "energy_above_hull_meV_per_atom": 18, "magnetic_order": "none"}, "notes_on_the_results": {"notes": ["VASP then ran DD-RSH-CAM on five of the defect's structures and on the perfect cell, with the atoms held. Those are the states that were stable in r²SCAN or might become so, and the hybrid hasn't tested any other charge. The valence-band top is the perfect cell's highest level, moved by r²SCAN's step from its k-point to the true top, and the gap of 10.5 eV is DD-RSH-CAM's by our DFT code. DD-RSH-CAM's share of exact exchange falls from 100% at short range to 39% at long range, which is the inverse of the crystal's electronic permittivity, and is half way between at 0.3 Å.", "As the Fermi level rises through the gap, the defect's charge goes from +2 to +1, then 0, then −1, then −2. (+2/+1) lies 3.03 eV above the valence-band top and 7.47 eV below the conduction-band bottom. (+1/0) lies 5.55 eV above the valence-band top and 4.95 eV below the conduction-band bottom. (0/−1) lies 6.09 eV above the valence-band top and 4.41 eV below the conduction-band bottom. (−1/−2) lies 7.24 eV above the valence-band top and 3.26 eV below the conduction-band bottom.", "Counting from the valence-band top, the study from r²SCAN's energies, in HSE06's gap of 7.7 eV, has (+2/+1) at 1.49 eV; (+1/0) at 3.64 eV; (0/−1) at 3.97 eV; (−1/−2) at 5.12 eV. That puts (+2/+1) 6.20 eV, (+1/0) 4.05 eV, (0/−1) 3.73 eV and (−1/−2) 2.58 eV below HSE06's conduction-band bottom.", "At a charge of −2, it has 2 P at 1.62 Å, where O had 2 P at 1.58 Å, and lies 0.3 Å off the site. At a charge of −1, with one unpaired electron and 73% of the atoms' spin on one C, it has 2 P at 1.69 Å, where O had 2 P at 1.58 Å, and lies 0.3 Å off the site. At a charge of 0, it has 1 O at 1.52 Å and 2 P at 1.73 Å, where O had 2 P at 1.58 Å, and lies 0.7 Å off the site, and one O atom has moved 0.8 Å towards the defect's site. At a charge of +1, with one unpaired electron and 67% of the atoms' spin on one C, it has 1 O at 1.43 Å and 1 P at 1.78 Å, where O had 2 P at 1.58 Å (of which 1 P is now 1.78 Å away), and lies 0.7 Å off the site, and one O atom has moved 1.0 Å towards the defect's site. At a charge of +2, it has 1 O at 1.31 Å, where O had 2 P at 1.58 Å (of which 2 P are now 1.83 Å away), and lies 0.8 Å off the site, and one O atom has moved 1.1 Å towards the defect's site.", "At a charge of +2, DD-RSH-CAM leaves a force of 2.3 eV/Å, net of any in the perfect cell, on an atom, so that state might gain up to some tenths of an eV by relaxing.", "The remaining notes are on the crystal's structure and ground state.", "The crystal lies 18 meV per atom above another structure of this formula, a measured one (COD 4000621) in space group Cc too but with its atoms arranged differently."]}, "run_times": {"this_property": ["Our DFT code, r²SCAN DFPT permittivity and Born charges with their ground state (72 atoms, 12 k-points, further k-points of its own for the field's response): 2.5 min on 16 vCPUs (Intel Xeon).", "Our DFT code, RPA@r²SCAN dielectric matrix at one q-point with its ground state (72 atoms, 2 k-points, 3,850 empty bands, 100 eV screening cutoff): 6.7 min on 16 vCPUs (AMD EPYC).", "Our DFT code, DD-RSH-CAM single point (72 atoms, 6 k-points): 5.2 min on 32 vCPUs (Intel Xeon).", "Our DFT code, DD-RSH-CAM's screened stand-in single point with band energies (72 atoms, 6 k-points, bands at 1 k-point): 12 min on 32 vCPUs (Intel Xeon).", "Our DFT code, r²SCAN single point (72 atoms, 12 k-points): 14 s on 16 vCPUs (AMD EPYC).", "Our DFT code, HSE06 single point with band energies (72 atoms, 6 k-points, bands at 1 k-point): 6.5 min on 32 vCPUs (AMD EPYC).", "Our DFT code, r²SCAN single point with band energies (72 atoms, 24 k-points, bands at 4 k-points): 42 s on 16 vCPUs (AMD EPYC).", "Our DFT code, r²SCAN DFPT Γ-point phonons, permittivity and Born charges with their ground state (72 atoms, 12 k-points, further k-points of its own for the field's response): 9.6 min on 16 vCPUs (AMD EPYC).", "pydefect, finite-size charge corrections, 22 runs: 2 to 4 s each on 4 vCPUs, summing to 58 s.", "Its runs, timed or not, include those on the perfect crystal, and the semilocal search for the defect's structures."]}}